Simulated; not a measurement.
{"film": "Al3Ti", "face": "Al₃Ti(110)", "precursor": "TiBr4", "co_reactants": ["Al(C2H5)3"], "about": "A calculated cycle of thermal atomic layer deposition (ALD), in growth on one face of the film itself, so it says nothing of nucleation on another material. Its values are calculated, and use a measurement only where they say so. The precursor and the process may never have been tried, and volatility wasn't calculated. * marks an adsorbed species, (g) a gas and (s) a solid. Formulas show which atoms are joined, and no multiple bonds.", "caveat": "In rev-vdW-DF2's tests of this slab with Cl, CO and an adatom, a finer k-mesh than the energies' moved an energy of adsorption by up to 0.03 eV (1.9%), a wider cell (where the site was the same) by 0.007 eV (0.5%), and more held layers by 0.07 eV (4.5%), where the percentages are of those energies' mean size.", "series": ["Thermal ALD on Al₃Ti(110) with Al(C2H5)3, in which the metal's precursor changes", "Thermal ALD on Al₃Ti(110) from TiBr4, in which the co-reactant changes", "Thermal ALD from TiBr4 and Al(C2H5)3, in which the film or its face changes"], "conditions": "TiBr4 at 10 Pa for 2 s, then Al(C2H5)3 at 100 Pa for 10 s, each followed by 5 s in vacuum. Single Al(C2H5)3 units are in equilibrium with larger molecules, which are taken to land as such units with no barrier.", "method": {"slab": "The slab was cut from the crystal at rev-vdW-DF2's lattice (a = 3.833, c = 8.610 Å), and is 8.1 Å thick, with its lowest 57% of atoms held and Al outermost. In rev-vdW-DF2 it had the lowest surface energy of 23 endings of 9 low-index faces that aren't polar, each in its smallest cell, at chemical potentials midway between those of the film's equilibria with its two neighbouring solids.", "dft": "Plane-wave PAW DFT in our DFT code. Each adsorbed fragment and each step was calculated alone on a slab about 11 to 14 Å wide. Learned potentials proposed poses and paths, and rev-vdW-DF2 gave the structures and the adsorbates' harmonic vibrations. r²SCAN+rVV10, optB88-vdW and RPBE are single points on those. optB88-vdW is close kin to rev-vdW-DF2, so their agreement shows little. RPBE has no dispersion, and can leave a molecule unbound on those structures, which acts as a false barrier to its landing, so its kinetics means little for bulky precursors.", "network": "The steps were listed by rule: the loss of each ligand, the scissions of small fragments, chosen transfers of H and of ligands, and the ways to volatile products. A step outside that list may be faster. A metal complex or silane that any of our cycles doses is taken only in the pose in which it lands, even where a step makes it on the face. Some have a form that is lower by 0.2 to about 2 eV, so such a step can be far too slow. No step here joins C* to C2*, which can matter. The co-reactant by itself runs on all this cycle's steps, which depend on the precursor's ligands, so its own deposit, and whether growth counts as self-limited, can differ greatly between cycles on one face.", "rates": "Harmonic transition-state theory, on the adsorbates' own modes less a saddle's lowest, with those under 50 cm⁻¹ raised to that, and ideal gases with their full entropy. There's no tunnelling, and equivalent paths count once. Diffusion and a molecule's landing in its adsorbed state are assumed to have no barrier. An atom joins or leaves a solid, with no barrier, as a bare adatom. On a flat face a lone one usually lies well above the solid, so the last ligand may leave more easily at a real step or island. A metal atom can also do so with one of the face's O, as at a kink, and in a further run with one halogen. Either can give etching, which may or may not be real. Where DFT's layers of a compound film's own elements, or of Al or Zn, gather into islands, atoms also pass straight between those and the solids, which can speed etching as well as growth, though a step's values are a lone adatom's. Other atoms first have to leave theirs.", "simulation": "Our own mean-field rate equations, with 15 sites a nm² and nothing fitted to measurements, ran from the clean face for up to 100 cycles. Residues can go on building up for thousands, so even a growth that isn't marked as still changing may later fall, or stop. By-products never return, one with a metal, Si or B but no C or H leaves no faster than its vapour pressure in that functional allows (where it isn't also a reactant, and the calculated solids and 100 Pa of O2 can make it up; RPBE's is often many powers of ten above the others', and can give false etching), and the face keeps its structure. In a cycle, residues stay on top and block the face, and a solid that their chemical potentials favour is only noted. The precursor was also run by itself, on the steps that all its cycles on this face share, and once more with its metal's carbides, nitrides, oxides and phosphides free to grow and one atomic layer of the film within reach. Any carbon of its own can also become graphite, with no barrier, in a third such run, and in no other. In those three its own O, and its N except on a nitride, are crowded as its other fragments are. No other solid has a surface of its own, so the model can miss the growth of an oxide that ends a real window. The cycles ended sooner only where they repeated exactly, or were very slow to integrate. Any others are marked as still changing if their deposit varied by over 5% plus 0.005 atoms a nm² in the last 30, unless they swing. A swing's mean can depend on the time steps. The metal and each calculated compound of the film's two elements can grow, with no barrier to nucleation or to mixing, though a bare metal atom reaches a compound only through its pure solid, and one atomic layer of the earlier film can react in each cycle, or in the whole of a reactant's run by itself. Many windows rest on that depth. Bare foreign adatoms that are under 1e-20 a site name no solid, unless the face also holds islands of them, or bare carbon chains.", "crowding": "A fragment's binding weakens as in DFT's layers of it, or of one with the same two or more atoms other than H, and steeply beyond the densest, which a small cell can make too sharp for a large ligand. Any other, and NH3, is raised by the layer's spreading pressure times its van der Waals footprint, and if it's volatile by at most its binding. Any attraction in DFT's layers is left out, unless single atoms gather into islands. A gas with a calculated vapour pressure counts as volatile above 1e-4 Pa, a sharp switch that can itself start or stop the growth. Only this cycle's own layers lend their curves, so another cycle on this face may crowd the same fragment differently. A molecule that may lie on top of the layer takes almost no room, so one that evaporates slowly can pile up past a layer. A metal complex's saddle is raised as its reactants are, and any other by the mean of its two sides. There are no hydrogen bonds between unlike species, so NH3 and H2O are hindered too much. In 5678 of our rev-vdW-DF2 calculations of a fragment or a saddle in a layer of another, made after this rule was chosen, the mean rise was 0.52 eV, and 0.80 eV by this rule, whose mean error was 0.50 eV (77% of the rises' mean size). 40% of those layers were of O, CO, Cl or F, and 75% on pure metals. A full layer can jam, since a step's products need their whole size in it, which can give a false lack of growth. Growth can be very sensitive to those sizes: making one residue 7% smaller cut one cycle's a hundredfold, and giving fragments that differ only in H their own sizes, in place of one, moved some onsets by over 200 K, in several functionals alike. The model also assumes that H crowds only H, that bare metal atoms crowd only each other, that a co-reactant's own O, N, halogen, Si, B, Al or Zn species crowd only each other (but for O beside a halide or oxide precursor), and that all the rest crowd each other. In DFT's layers those groups do crowd each other. The assumption stands in for a real layer's defects and for reactions on top of it, so the groups' amounts can add up to more than a real face holds. One further run has a single group."}, "checks_against_measurements": ["This model missed our pass mark against published processes (70% of each outcome right, and temperatures within 50 K, better than guessing their median and 75% in order). So did an earlier version, whose cases guided its changes. It ran at its own doses, on flat faces, and is fitted to no case, but wasn't built blind to any. Growth counted, self-limited or not, at any temperature that the paper tried, unless one foreign solid stayed favoured. The figures are rev-vdW-DF2's. Its new cases are too few for a pass. Of 6 processes that grew the metal, it grew it in 3, but all of those are just old cases with one more dose. In 6 that grew an oxide or a nitride, it grew no metal, but nothing else either. For 7 precursors, its temperatures of decomposition were a mean 219 K from the published ones (42% of the absolute temperature; +162 K with its sign), or 120 K (23%; +40 K) if their carbon can become graphite, against 85 K for guessing their median. Many of the published ones are only upper bounds, and one is disputed. On the old cases, which are no test of the changes, it grew the metal in 19 of the 24 that did (RPBE in 4, and rev-vdW-DF2 in 2 if every adsorbate crowds every other), and wrongly in 3 of the 11 that didn't. It was off by 78 K (16%; +58 K) in 18 lowest reported temperatures of growth, against 47 K for guessing, and by 267 K (50%; +255 K) in 8 of decomposition, or 126 K (24%; +37 K) with graphite, against 86 K. Temperatures outside 50 to 650 °C count as those ends, and without graphite 9 of the 15 precursors didn't decompose below 650 °C. Most of the processes that grew the metal burn the ligands of Ru, Rh or Ir, and none confirms the model's growth from a chloride, or of a silicide or an aluminide.", "Against the tabulated enthalpies of 26 whole reactions of 12 precursors (halides, carbonyls and RuO₄), for each molecule of precursor, the mean absolute error was 1.57 eV (47% of the mean size) in rev-vdW-DF2, 1.59 (47%) in r²SCAN+rVV10, 1.94 (57%) in optB88-vdW and 1.76 (52%) in RPBE. Every one was too far uphill in every method, so the methods' spread doesn't show this error. VASP repeated three of them in all but RPBE, and was a further 0.05 to 0.36 eV uphill (2% to 13% of the error). In rev-vdW-DF2, 93 differences between them of over 0.3 eV (5.1 on average) were 15% off, and 95% had the right sign. So rev-vdW-DF2 missed our pass mark (0.5 eV and 15%). For 3 that burn two precursors' ligands, the mean absolute error was 5.53 eV (8.9% of the mean size) in rev-vdW-DF2, 4.46 (7.1%) in r²SCAN+rVV10, 5.67 (9.1%) in optB88-vdW and 4.88 (7.8%) in RPBE. So rev-vdW-DF2 missed our pass mark (the same).", "Against 15 barriers of small molecules on Ru, Rh, Ir and NiAl, derived from measurements (three are those of functionals that match molecular beams, one of them RPBE), the mean absolute error was 0.41 eV (46% of the mean size) in rev-vdW-DF2, 0.50 (55%) in r²SCAN+rVV10, 0.35 (39%) in optB88-vdW and 0.16 (18%) in RPBE. On average rev-vdW-DF2 put the 7 from the gas 0.56 eV (77%) too low, the 5 splittings on the surface 0.29 eV (31%) too low and the 3 recombinations 0.28 eV (22%) too high. In rev-vdW-DF2, 29 differences between them of over 0.2 eV (0.87 on average) were 58% off, and 86% had the right sign. So rev-vdW-DF2 missed our pass mark (0.2 eV and 25%, with differences under 50% off and 85% right in sign). RPBE met it. Trends between faces are barely tested. No measured case had a halogen, a precursor or a large ligand, or was on Mo or a silicide.", "Against 9 binding energies of H, O and small molecules on Ru, Rh and Ir, derived from measurements, the mean absolute error was 0.33 eV (29% of the mean size) in rev-vdW-DF2, 0.49 (43%) in r²SCAN+rVV10, 0.33 (29%) in optB88-vdW and 0.29 (25%) in RPBE. In rev-vdW-DF2, all of them were too strong. RPBE's error is mostly that of NH₃ and two alkanes, which it binds too weakly or not at all. In rev-vdW-DF2, 7 differences between them of over 0.2 eV (0.61 on average) were 25% off, and 100% had the right sign. So rev-vdW-DF2 missed our pass mark (0.2 eV and 25%, with differences under 50% off and 85% right in sign). Trends between faces are barely tested. No measured case had a halogen, a precursor or a large ligand, or was on Mo or a compound."], "this_network": {"fragments": 39, "steps": {"with a saddle": 51, "with no saddle on their lowest proposed path": 4, "with an estimated top": 4, "dropped, since a fragment of theirs falls apart by itself": 2}, "layers": 10}, "how_steps_are_given": "Each functional's list is the reaction energy and the barrier (electronic, in eV), and log10 of the rate constant per second at 200, 300 and 400 °C. All are for the bare face, and count from reactants that lie apart, so crowding changes them. A rate is the constant times each reactant's coverage, and a landing's is for one site at its dose's pressure. The bonds and the prefactor are rev-vdW-DF2's, and the prefactor goes with the electronic barrier at 300 °C. The lists of fastest steps rank only scissions, chosen transfers and desorption, and not additions or most other reverse steps, which may be faster.", "cycle": {"simulation": "rev-vdW-DF2's at 400 °C", "outcome": "etching, with solid C favoured; a dose converts or removes nearly all of the main solid within reach, so the amounts may depend on that assumed depth; the co-reactant by itself, from the clean face, goes on depositing its own metal", "route": "A closed route for one unit of film, which doesn't run at any useful rate. It's pieced together from the commonest steps in any of that simulation's cycles, with a preference for taking up a co-reactant and for ordinary by-products.", "net": {"reaction": "13/3 Al(C2H5)3(g) + TiBr4(g) → Al3Ti(s) + 4/3 AlBr3(g) + 13 C2H4(g) + 13/2 H2(g)", "electronic energy, and free energy at 200, 300 and 400 °C with each gas at 1 bar, in eV": {"rev-vdW-DF2": [10.8, -0.42, -2.38, -4.31], "r²SCAN+rVV10": [12.1, 0.88, -1.08, -3.02], "optB88-vdW": [11.11, -0.11, -2.07, -4.0], "RPBE": [9.35, -1.87, -3.83, -5.76]}, "agreement": "The functionals agree on the sign at 300 °C, where they differ by up to 2.75 eV, or 118% of its mean size.", "by_other_methods": {"about": "Enthalpy at 298 K, partly from measurement. The gases and the solid's free atoms are in each method, in Gaussians, with rev-vdW-DF2's vibrations. The atoms condense by their elements' measured enthalpies of sublimation (CRC Handbook, 2000), and a compound forms from its elements in rev-vdW-DF2. It has no spin–orbit coupling, whose lowering of a heavy atom would put deposition further downhill. No rate or simulation uses it. Against the tabulated enthalpies of 12 reductions of gaseous halides and oxides by H₂, the mean absolute error was 0.46 eV (20% of the mean size) in ωB97M-V, 0.55 (23%) in ωB97M(2) and 0.35 (15%) in CCSD(T). So ωB97M-V missed our pass mark (0.5 eV and 15%). On the 26 reactions by which the slabs' methods were checked, the mean absolute error was 0.72 eV (21% of the mean size) in ωB97M-V, 0.85 (25%) in ωB97M(2) and 0.32 (9.4%) in CCSD(T). On the 3 that burn ligands, the mean absolute error was 1.68 eV (2.7% of the mean size) in ωB97M-V, 1.68 (2.7%) in ωB97M(2) and 0.32 (2.1%) in CCSD(T) (on the 1 that gave a value). No scored case had Rh or Ir.", "enthalpy_at_25_°C_eV": {"CCSD(T)": 8.45, "ωB97M-V": 8.87, "ωB97M(2)": 9.45}}}, "doses": [{"dose": "TiBr4", "sum": "TiBr4(g) + 13/3 Al* → Al3Ti(s) + 4/3 AlBr3(g)", "steps": [{"step": "TiBr4(g) → TiBr4*", "rev-vdW-DF2": [-2.3, 0.0, 3.6, 3.6, 3.5], "r²SCAN+rVV10": [-2.47, 0.0, 3.6, 3.6, 3.5], "optB88-vdW": [-2.31, 0.0, 3.6, 3.6, 3.5], "RPBE": [-1.0, 0.0, 3.6, 3.6, 3.5]}, {"step": "TiBr4* + Al* → TiBr3* + AlBr*", "rev-vdW-DF2": [-0.03, 0.56, 7.3, 8.3, 9.1], "r²SCAN+rVV10": [-0.15, 0.61, 6.8, 7.9, 8.7], "optB88-vdW": [-0.04, 0.54, 7.5, 8.5, 9.2], "RPBE": [-0.26, 0.47, 8.2, 9.1, 9.7], "bonds_at_the_saddle": "Ti–Br 4.51 Å, Br–Al 3.06 Å", "log10_prefactor": 13.2}, {"step": "TiBr3* → TiBr2* + Br*", "note": "Its lowest proposed path had no saddle. Any further barrier is the height of a pose on that path over the lowest one.", "rev-vdW-DF2": [0.2, 0.27, 10.5, 11.1, 11.5], "r²SCAN+rVV10": [0.2, 0.26, 10.6, 11.2, 11.6], "optB88-vdW": [0.2, 0.26, 10.6, 11.2, 11.6], "RPBE": [0.09, 0.21, 11.2, 11.6, 12.0], "log10_prefactor": 13.5}, {"step": "TiBr2* → TiBr* + Br*", "rev-vdW-DF2": [0.6, 0.73, 4.7, 6.1, 7.0], "r²SCAN+rVV10": [0.54, 0.68, 5.3, 6.5, 7.4], "optB88-vdW": [0.59, 0.72, 4.8, 6.1, 7.1], "RPBE": [0.37, 0.55, 6.6, 7.6, 8.3], "bonds_at_the_saddle": "Ti–Br 3.49 Å", "log10_prefactor": 12.5}, {"step": "TiBr* → Ti* + Br*", "rev-vdW-DF2": [0.86, -0.3, 2.0, 3.5], "r²SCAN+rVV10": [0.97, 1.27, -0.9, 1.4, 3.1], "optB88-vdW": [0.87, 1.22, -0.4, 1.9, 3.5], "RPBE": [1.0, 1.31, -1.4, 1.1, 2.8], "bonds_at_the_saddle": "Ti–Br 4.88 Å", "log10_prefactor": 12.6}, {"step": "Al* + Br* → AlBr*", "times": "1/3", "rev-vdW-DF2": [-0.22, 0.39, 8.2, 9.0, 9.5], "r²SCAN+rVV10": [-0.28, 0.47, 7.4, 8.3, 8.9], "optB88-vdW": [-0.22, 0.39, 8.3, 9.0, 9.5], "RPBE": [-0.27, 0.39, 8.2, 9.0, 9.5], "bonds_at_the_saddle": "Al–Br 2.91 Å", "log10_prefactor": 12.4}, {"step": "AlBr* + Br* → AlBr2*", "times": "4/3", "rev-vdW-DF2": [-0.33, 0.0, 12.4, 12.4, 12.4], "r²SCAN+rVV10": [-0.33, 0.02, 12.1, 12.1, 12.2], "optB88-vdW": [-0.32, 0.0, 12.4, 12.4, 12.4], "RPBE": [-0.24, 0.06, 11.7, 11.8, 11.9], "bonds_at_the_saddle": "Al–Br 3.17 Å", "log10_prefactor": 12.4}, {"step": "AlBr2* + Br* → AlBr3*", "times": "4/3", "rev-vdW-DF2": [-0.06, 0.03, 11.8, 11.9, 11.9], "r²SCAN+rVV10": [-0.07, 0.05, 11.7, 11.8, 11.8], "optB88-vdW": [-0.08, 0.03, 11.8, 11.9, 11.9], "RPBE": [0.01, 0.13, 10.8, 11.1, 11.2], "bonds_at_the_saddle": "Al–Br 3.06 Å", "log10_prefactor": 12.2}, {"step": "AlBr3* → AlBr3(g)", "times": "4/3", "rev-vdW-DF2": [2.2, 2.2, -5.9, -2.0, 0.7], "r²SCAN+rVV10": [2.27, 2.27, -6.6, -2.6, 0.2], "optB88-vdW": [2.18, 2.18, -5.7, -1.9, 0.8], "RPBE": [1.28, 1.28, 3.9, 6.1, 7.6], "log10_prefactor": 17.3}, {"step": "Ti* → Ti(s)", "reaction_energy_eV": {"rev-vdW-DF2": -0.8, "r²SCAN+rVV10": -0.58, "optB88-vdW": -0.79, "RPBE": -0.67}}, {"step": "3 Ti(s) + Al* → Ti3Al(s)", "times": "1/3", "reaction_energy_eV": {"rev-vdW-DF2": -1.16, "r²SCAN+rVV10": -1.32, "optB88-vdW": -1.14, "RPBE": -1.13}}, {"step": "1/5 Ti3Al(s) + Al* → 3/5 TiAl2(s)", "times": "5/3", "reaction_energy_eV": {"rev-vdW-DF2": -0.59, "r²SCAN+rVV10": -0.69, "optB88-vdW": -0.57, "RPBE": -0.57}}, {"step": "TiAl2(s) + Al* → Al3Ti(s)", "reaction_energy_eV": {"rev-vdW-DF2": -0.32, "r²SCAN+rVV10": -0.39, "optB88-vdW": -0.29, "RPBE": -0.32}}]}, {"dose": "Al(C2H5)3", "sum": "13/3 Al(C2H5)3(g) → 13/3 Al* + 13 C2H4(g) + 13/2 H2(g)", "steps": [{"step": "Al(C2H5)3(g) → Al(C2H5)* + 2 C2H5*", "times": "13/3", "note": "No minimum was found for Al(C2H5)3*, whose pieces stand for it.", "rev-vdW-DF2": [-1.29, 0.0, 4.9, 4.8, 4.8], "r²SCAN+rVV10": [-1.32, 0.0, 4.9, 4.8, 4.8], "optB88-vdW": [-1.29, 0.0, 4.9, 4.8, 4.8], "RPBE": [-0.41, 0.0, 4.8, 4.3, 3.9]}, {"step": "Al(C2H5)* → Al* + C2H5*", "times": "13/3", "rev-vdW-DF2": [0.48, 1.06, 1.4, 3.3, 4.7], "r²SCAN+rVV10": [0.59, 1.08, 1.2, 3.1, 4.5], "optB88-vdW": [0.45, 1.06, 1.3, 3.3, 4.6], "RPBE": [0.52, 1.23, -0.4, 1.8, 3.4], "bonds_at_the_saddle": "Al–C 2.48 Å", "log10_prefactor": 12.6}, {"step": "C2H5* → C2H4* + H*", "times": "13", "rev-vdW-DF2": [0.53, 1.28, 0.5, 2.6, 4.1], "r²SCAN+rVV10": [0.55, 1.33, -0.1, 2.1, 3.7], "optB88-vdW": [0.56, 1.34, -0.2, 2.0, 3.6], "RPBE": [0.93, 1.48, -1.6, 0.9, 2.7], "bonds_at_the_saddle": "C–H 1.63 Å", "log10_prefactor": 13.9}, {"step": "C2H4* → C2H4(g)", "times": "13", "rev-vdW-DF2": [0.48, 0.48, 12.0, 12.8, 13.1], "r²SCAN+rVV10": [0.52, 0.52, 11.6, 12.5, 13.1], "optB88-vdW": [0.5, 0.5, 11.8, 12.6, 13.1], "RPBE": [-0.17, 0.0, 13.0, 13.1, 13.1], "log10_prefactor": 17.0}, {"step": "2 H* → H2*", "times": "13/2", "note": "Its top is the highest of several saddles.", "rev-vdW-DF2": [0.25, 0.7, 6.2, 7.6, 8.6], "r²SCAN+rVV10": [0.32, 0.78, 5.4, 7.0, 8.1], "optB88-vdW": [0.21, 0.68, 6.4, 7.8, 8.8], "RPBE": [-0.02, 0.54, 7.9, 9.1, 9.9], "bonds_at_the_saddle": "H–H 0.78 Å", "log10_prefactor": 13.8}, {"step": "H2* → H2(g)", "times": "13/2", "rev-vdW-DF2": [0.05, 0.05, 11.3, 11.2, 11.1], "r²SCAN+rVV10": [0.05, 0.05, 11.3, 11.2, 11.2], "optB88-vdW": [0.06, 0.06, 11.1, 11.1, 11.0], "RPBE": [-0.01, 0.0, 11.9, 11.8, 11.6], "log10_prefactor": 11.7}]}]}, "competing_reactions": {"fastest_steps_of_each_reactant_and_ligand": {"TiBr4*": [{"step": "TiBr4* → TiBr3* + Br*", "note": "Its lowest proposed path had no saddle. Any further barrier is the height of a pose on that path over the lowest one.", "rev-vdW-DF2": [0.18, 0.28, 10.8, 11.4, 11.9], "r²SCAN+rVV10": [0.13, 0.24, 11.2, 11.8, 12.2], "optB88-vdW": [0.18, 0.27, 10.9, 11.5, 11.9], "RPBE": [0.01, 0.21, 11.6, 12.1, 12.4], "log10_prefactor": 13.9}, {"step": "Al(C2H5)2* + TiBr4* → Al(C2H5)Br* + TiBr3* + C2H5*", "note": "No minimum was found for Al(C2H5)2Br*, whose pieces stand for it.", "rev-vdW-DF2": [0.01, 8.6, 9.2, 9.7], "r²SCAN+rVV10": [-0.03, 0.36, 8.5, 9.1, 9.6], "optB88-vdW": [0.0, 0.33, 8.8, 9.4, 9.8], "RPBE": [-0.18, 0.5, 7.0, 7.9, 8.5], "bonds_at_the_saddle": "Ti–Br 3.62 Å, Al–Br 2.74 Å", "log10_prefactor": 12.3}, {"step": "TiBr4* + Al* → TiBr3* + AlBr*", "values": "as above"}, {"step": "TiBr4* → TiBr4(g)", "rev-vdW-DF2": [2.3, 2.3, -6.4, -2.3, 0.5], "r²SCAN+rVV10": [2.47, 2.47, -8.2, -3.8, -0.7], "optB88-vdW": [2.31, 2.31, -6.5, -2.4, 0.5], "RPBE": [1.0, 1.0, 7.5, 9.1, 10.3], "log10_prefactor": 17.9}], "C2H5*": [{"step": "C2H5* → CH3CH* + H*", "rev-vdW-DF2": [0.23, 1.03, 3.0, 4.6, 5.7], "r²SCAN+rVV10": [0.23, 1.01, 3.2, 4.7, 5.9], "optB88-vdW": [0.26, 1.13, 1.9, 3.7, 5.0], "RPBE": [0.58, 1.39, -0.8, 1.5, 3.1], "bonds_at_the_saddle": "C–H 1.70 Å", "log10_prefactor": 13.6}, {"step": "C2H5* → C2H4* + H*", "values": "as above"}, {"step": "C2H5* → CH2* + CH3*", "rev-vdW-DF2": [0.15, 1.63, -3.5, -0.7, 1.4], "r²SCAN+rVV10": [0.12, 1.63, -3.5, -0.6, 1.4], "optB88-vdW": [0.11, 1.68, -4.1, -1.1, 1.0], "RPBE": [0.33, 1.9, -6.3, -3.0, -0.6], "bonds_at_the_saddle": "C–C 2.20 Å", "log10_prefactor": 13.7}]}, "the_precursor_alone": {"about": "One dose and purge of the precursor on the clean face at 400 °C, in rev-vdW-DF2's simulation.", "gases_given_off_less_taken_up_per_nm2": {"TiBr3(g)": 52, "TiBr4(g)": -48, "AlBr3(g)": 11, "AlBr(g)": 0.21}, "left_on_each_nm2": {"Br*": 3.3}, "one_of_its_routes": "1/12 Al3Ti(s) + TiBr4(g) → 1/4 AlBr3(g) + 13/12 TiBr3(g)", "steps": [{"step": "TiBr4(g) → TiBr4*", "values": "as above"}, {"step": "TiBr4* → TiBr3* + Br*", "values": "as above"}, {"step": "TiBr3* → TiBr3(g)", "times": "13/12", "rev-vdW-DF2": [2.74, 2.74, -10.7, -5.8, -2.3], "r²SCAN+rVV10": [2.78, 2.78, -11.1, -6.1, -2.6], "optB88-vdW": [2.71, 2.71, -10.3, -5.5, -2.1], "RPBE": [1.61, 1.61, 1.4, 4.2, 6.1], "log10_prefactor": 18.4}, {"step": "1/3 Al3Ti(s) → 1/3 Ti(s) + Al*", "times": "1/4", "reaction_energy_eV": {"rev-vdW-DF2": 0.56, "r²SCAN+rVV10": 0.66, "optB88-vdW": 0.54, "RPBE": 0.55}}, {"step": "Ti(s) → Ti*", "times": "1/12", "reaction_energy_eV": {"rev-vdW-DF2": 0.8, "r²SCAN+rVV10": 0.58, "optB88-vdW": 0.79, "RPBE": 0.67}}, {"step": "Al* + Br* → AlBr*", "times": "1/4", "values": "as above"}, {"step": "AlBr* + Br* → AlBr2*", "times": "1/4", "values": "as above"}, {"step": "AlBr2* + Br* → AlBr3*", "times": "1/4", "values": "as above"}, {"step": "AlBr3* → AlBr3(g)", "times": "1/4", "values": "as above"}, {"step": "Ti* + Br* → TiBr*", "times": "1/12", "rev-vdW-DF2": [-0.86, 8.8, 9.4, 9.9], "r²SCAN+rVV10": [-0.97, 0.3, 9.3, 9.9, 10.2], "optB88-vdW": [-0.87, 0.36, 8.7, 9.4, 9.8], "RPBE": [-1.0, 0.31, 9.2, 9.7, 10.1], "bonds_at_the_saddle": "Ti–Br 4.88 Å", "log10_prefactor": 12.5}, {"step": "TiBr* + Br* → TiBr2*", "times": "1/12", "rev-vdW-DF2": [-0.6, 0.13, 11.1, 11.3, 11.5], "r²SCAN+rVV10": [-0.54, 0.14, 11.0, 11.2, 11.4], "optB88-vdW": [-0.59, 0.12, 11.1, 11.3, 11.5], "RPBE": [-0.37, 0.18, 10.5, 10.8, 11.1], "bonds_at_the_saddle": "Ti–Br 3.49 Å", "log10_prefactor": 12.4}, {"step": "TiBr2* + Br* → TiBr3*", "times": "1/12", "note": "Its lowest proposed path had no saddle. Any further barrier is the height of a pose on that path over the lowest one.", "rev-vdW-DF2": [-0.2, 0.07, 12.3, 12.5, 12.7], "r²SCAN+rVV10": [-0.2, 0.06, 12.5, 12.6, 12.8], "optB88-vdW": [-0.2, 0.06, 12.4, 12.6, 12.7], "RPBE": [-0.09, 0.12, 11.7, 12.1, 12.3], "log10_prefactor": 13.1}]}, "by_thermodynamics": {"about": "Each reactant's most favourable overall reaction by itself or with the film, whatever its rate, among the calculated solids and this network's gases, by rev-vdW-DF2's free energy at 300 °C.", "TiBr4": "none", "Al(C2H5)3": {"reaction": "6 Al3Ti(s) + Al(C2H5)3(g) → 6 TiC(s) + 19 Al(s) + 15/2 H2(g)", "electronic energy, and free energy at 200, 300 and 400 °C with each gas at 1 bar, in eV": {"rev-vdW-DF2": [-0.01, -5.24, -5.99, -6.75], "r²SCAN+rVV10": [0.39, -4.83, -5.59, -6.35], "optB88-vdW": [0.03, -5.2, -5.95, -6.71], "RPBE": [2.51, -2.72, -3.47, -4.23]}, "agreement": "The functionals agree on the sign at 300 °C, where they differ by up to 2.52 eV, or 48% of its mean size."}}, "decomposition_in_the_gas": {"method": "Single points in Gaussian bases in our DFT code, on PBE0-D3(BJ) structures, for the single steps that a search with the learned potential OrbMol-v2 found likeliest. Saddles have transition-state theory's rates, and bonds that break without one a ceiling, from rejoining at every collision. The rates are for 10 Pa of the vapour in 100 Pa of N2, and are forward ones alone, so less is lost where the products rejoin. Surfaces, chains and routes of several steps aren't counted, and can be far faster. Against 5 measured rates of silanes' and aluminium alkyls' eliminations at high pressure, the rates were off by a mean factor of 18.1 in ωB97M-V, 19.8 in PBE0-D3(BJ) and 86.0 in r²SCAN-D4. As free-energy barriers, in ωB97M-V, 8 differences between them of over 0.2 eV (0.68 on average) were 29% off, and 100% had the right sign. So ωB97M-V missed our pass mark (tenfold, with differences under 50% off and 85% right in sign). No transition metal's rate was checked, nor the slowing at low pressure. These rates aren't in the simulation.", "TiBr4": {"fastest_at_400_°C": "TiBr4 → TiBr3 + Br", "doubts": ["Some of these results are doubtful; see the notes after them."], "log10 of a ceiling on the calculated channels' forward rate per second at 200, 300 and 400 °C": {"ωB97M-V": [-13.8, -9.1, -5.9], "PBE0-D3(BJ)": [-16.9, -11.6, -7.9], "r²SCAN-D4": [-20.5, -14.4, -10.3], "ωB97M(2)": [-18.9, -13.2, -9.3], "CCSD(T)": [-18.2, -12.6, -8.8]}, "notes_on_the_results": {"doubts": ["ωB97M-V's energy of TiBr4 → TiBr3 + Br is 44 kJ/mol below CCSD(T)'s 334 (both electronic), so the main value is unsure."]}}, "Al(C2H5)3": {"fastest_at_400_°C": "Al(C2H5)3 → AlH(C2H5)2 + C2H4", "log10 of the calculated channels' forward rate per second at 200, 300 and 400 °C": {"ωB97M-V": [-1.5, 1.0, 2.8], "PBE0-D3(BJ)": [-0.8, 1.6, 3.3], "r²SCAN-D4": [0.5, 2.6, 4.2], "ωB97M(2)": [-2.0, 0.6, 2.4], "CCSD(T)": [-1.8, 0.8, 2.6]}}}}, "simulated_growth": {"about": "Simulated every 25 °C. Growth is the metal's atoms a nm² in the last cycle, and counts from 0.15. It's unlimited, as in chemical vapour deposition, if it's over 30 or if a dose of the precursor by itself still deposits over a quarter as much after 200 to 1,900 s of it, on the shared steps, which lack any traps or routes that this cycle's add. That deposit may then still be changing, by tenfold or more. What one reactant deposits otherwise is named at about that share, and etching is a net loss of the metal. Such rates assume an endless supply of gas. Self-limited growth needn't be saturated, since the cycle may clear the residues that stop a reactant by itself. A window is where growth is self-limited, the metal's share of the deposit is within 9 at.% of the film's, the precursor doesn't go on depositing with its residues, and no foreign solid is named. One is named only if it's favoured at the end of every dose (in unlimited growth, of the precursor's), among the elements and the incomplete set of compounds, nearly all binary, that were calculated. The face also has to hold over one atom a nm² of each of its foreign elements, even if only in whole ligands, so a solid may be favoured within a window too. Of several, the one that gains most for each of its atoms is named, though another may be more stable. All four functionals put every checked deposition from a halide, a carbonyl or RuO4 too far uphill, by about half of its enthalpy's mean size, so a lack of growth, or etching, may be false even where they agree.", "doubt": "TiBr3 leaves as fast as its vapour pressure in the model allows at 175 °C in rev-vdW-DF2; 200 to 250 °C in r²SCAN+rVV10; 200 to 225 °C in optB88-vdW. That rate is an upper bound, and the pressure can be several powers of ten off, so any etching, onset or end of growth there is unsure. At 125 °C in RPBE the cycles don't settle, but swing, and their mean is given. Such swings need the model's uniform layer, and may not be real. In rev-vdW-DF2 at 325 to 400 °C a dose converts or removes nearly all of the main solid in the one layer within reach, so with a deeper reach it might go on. Near or below the simulated amounts of C*, DFT's layers rebuild the face or react, so their saturation is unsure, and a real face may go on reacting.", "rev-vdW-DF2": {"outcomes": {"50 to 300 °C": "no growth of Al3Ti, with solid TiC favoured", "325 to 350 °C": "no growth of Al3Ti, with solid TiC favoured; a dose converts or removes nearly all of the main solid within reach, so the amounts may depend on that assumed depth; the co-reactant by itself, from the clean face, goes on depositing its own metal", "375 to 425 °C": "etching, with solid C favoured; a dose converts or removes nearly all of the main solid within reach, so the amounts may depend on that assumed depth; the co-reactant by itself, from the clean face, goes on depositing its own metal", "450 to 650 °C": "the cycles deposit an excess of the co-reactant's metal, with solid C favoured; a dose converts or removes nearly all of the main solid within reach, so the amounts may depend on that assumed depth; the co-reactant by itself, from the clean face, goes on depositing its own metal"}, "°C": [100, 150, 200, 250, 300, 350, 400], "Ti in a cycle": [0.0088, 0.07, 0, 0, 0, -0.025, -2.5], "Al in a cycle": [-0.011, 0.022, 0, 0, -0.013, -0.077, -7.6], "Ti from the precursor alone": [0, 0, 0, "etches all within reach", "etches all within reach", "etches all within reach", "etches all within reach"], "atoms from Al(C2H5)3 alone, in one dose after a long exposure of the clean face": [0, 0, 0, 0, 0.075, 0.87, 6.9], "still_changing_in_the_last_cycle": "125 and 175 °C", "earlier_cycles_that_did_grow_where_the_last_doesn't,_if_ten_or_more": {"150 °C": 11}, "at_350_°C_where_the_cycles_give_no_growth": {"left_on_each_nm2": {"C*": 11, "Al(C2H5)*": 1.4, "Al*": 0.33, "C2*": 0.22}, "most_limiting_step": "C2H5* → CH3CH* + H*, in the dose and purge of Al(C2H5)3. Its barrier on the bare face is 1.03 eV. Made ten times faster both ways, it raises the growth a few cycles later from -0.025 to 0.58, the most of 19 tried that pile up no residue. Over the last 20 of 200 more cycles the mean growth is 0.58 with that haste, and -0.026 without."}}, "r²SCAN+rVV10": {"outcomes": {"50 to 225 °C": "no growth of Al3Ti, with solid TiC favoured", "250 to 275 °C": "etching, with solid TiC favoured", "300 °C": "etching, with solid TiC favoured; a dose converts or removes nearly all of the main solid within reach, so the amounts may depend on that assumed depth", "325 to 400 °C": "etching, with solid C favoured; a dose converts or removes nearly all of the main solid within reach, so the amounts may depend on that assumed depth; the co-reactant by itself, from the clean face, goes on depositing its own metal", "425 °C": "no growth of Al3Ti, with solid C favoured; a dose converts or removes nearly all of the main solid within reach, so the amounts may depend on that assumed depth; the co-reactant by itself, from the clean face, goes on depositing its own metal", "450 to 650 °C": "the cycles deposit an excess of the co-reactant's metal, with solid C favoured; a dose converts or removes nearly all of the main solid within reach, so the amounts may depend on that assumed depth; the co-reactant by itself, from the clean face, goes on depositing its own metal"}, "°C": [100, 150, 200, 250, 300, 350, 400], "Ti in a cycle": [0, 0.057, 0.049, -0.4, -2.5, -3.7, -2.8], "Al in a cycle": [0, 0, 0.049, -1.2, -7.4, -11, -8.3], "Ti from the precursor alone": [0, 0, -0.021, "etches all within reach", "etches all within reach", "etches all within reach", "etches all within reach"], "atoms from Al(C2H5)3 alone, in one dose after a long exposure of the clean face": [0, 0, 0, 0, 0.09, 1.1, 7.6], "still_changing_in_the_last_cycle": "150 and 225 °C", "earlier_cycles_that_did_grow_where_the_last_doesn't,_if_ten_or_more": {"150 °C": 21, "175 °C": 10}, "where_the_layer_swings_from_cycle_to_cycle_so_that_the_last_ones'_mean_is_given": "125 °C", "at_225_°C_where_the_cycles_give_no_growth": {"left_on_each_nm2": {"C*": 13}, "most_limiting_step": "C2H2* → C2H2(g), in the dose and purge of Al(C2H5)3. Its barrier on the bare face is 2.40 eV. Made ten times faster both ways, it raises the growth a few cycles later from -0.018 to 0.062, the most of 16 tried that pile up no residue. Over the last 20 of 200 more cycles the mean growth is 0.08 with that haste, and -0.018 without."}}, "optB88-vdW": {"outcomes": {"50 to 300 °C": "no growth of Al3Ti, with solid TiC favoured", "325 to 350 °C": "etching, with solid TiC favoured", "375 °C": "etching, with solid TiC favoured; a dose converts or removes nearly all of the main solid within reach, so the amounts may depend on that assumed depth", "400 °C": "etching, with solid TiC favoured; a dose converts or removes nearly all of the main solid within reach, so the amounts may depend on that assumed depth; the co-reactant by itself, from the clean face, goes on depositing its own metal", "425 to 500 °C": "etching, with solid C favoured; a dose converts or removes nearly all of the main solid within reach, so the amounts may depend on that assumed depth; the co-reactant by itself, from the clean face, goes on depositing its own metal", "525 to 650 °C": "the cycles deposit an excess of the co-reactant's metal, with solid C favoured; a dose converts or removes nearly all of the main solid within reach, so the amounts may depend on that assumed depth; the co-reactant by itself, from the clean face, goes on depositing its own metal"}, "°C": [100, 150, 200, 250, 300, 350, 400], "Ti in a cycle": [0.0071, 0, 0, 0.029, -0.05, -0.44, -2.4], "Al in a cycle": [-0.0092, 0, 0, -0.069, -0.15, -1.3, -7.1], "Ti from the precursor alone": [0, 0, 0, "etches all within reach", "etches all within reach", "etches all within reach", "etches all within reach"], "atoms from Al(C2H5)3 alone, in one dose after a long exposure of the clean face": [0, 0, 0, 0, 0, 0, 0.24], "still_changing_in_the_last_cycle": "125 to 150 °C", "where_the_film_loses_almost_only_Al,_which_can't_last": "275 °C", "at_300_°C_where_the_cycles_give_no_growth": {"left_on_each_nm2": {"C*": 12}}}, "RPBE": {"outcomes": {"50 to 125 °C": "no growth of Al3Ti, with solid TiC favoured", "150 °C": "no growth of Al3Ti", "175 to 200 °C": "etching", "225 to 300 °C": "etching; a dose converts or removes nearly all of the main solid within reach, so the amounts may depend on that assumed depth", "325 to 450 °C": "etching; a dose converts or removes nearly all of the main solid within reach, so the amounts may depend on that assumed depth; the co-reactant by itself, from the clean face, goes on depositing its own metal", "475 to 650 °C": "the cycles deposit an excess of the co-reactant's metal; a dose converts or removes nearly all of the main solid within reach, so the amounts may depend on that assumed depth; the co-reactant by itself, from the clean face, goes on depositing its own metal"}, "°C": [100, 150, 200, 250, 300, 350, 400], "Ti in a cycle": [0, -0.079, -1.0, -3.8, -3.8, -3.8, -3.7], "Al in a cycle": [-0.11, -0.24, -3.1, -11, -11, -11, -11], "Ti from the precursor alone": [0, "etches all within reach", "etches all within reach", "etches all within reach", "etches all within reach", "etches all within reach", "etches all within reach"], "atoms from Al(C2H5)3 alone, in one dose after a long exposure of the clean face": [0, 0.0095, 0, 0, 0.055, 0.46, 2.9], "still_changing_in_the_last_cycle": "50 °C", "where_the_film_loses_almost_only_Al,_which_can't_last": "75 to 100 °C", "where_the_layer_swings_from_cycle_to_cycle_so_that_the_last_ones'_mean_is_given": "125 °C", "at_150_°C_where_the_cycles_give_no_growth": {"left_on_each_nm2": {"TiBr*": 0.13, "C2H5*": 0.072}}}, "rev-vdW-DF2, if every adsorbate crowds every other": {"50 to 100 °C": "no growth of Al3Ti", "125 to 275 °C": "no growth of Al3Ti, with solid TiC favoured", "300 °C": "no growth of Al3Ti, with solid TiC favoured; a dose converts or removes nearly all of the main solid within reach, so the amounts may depend on that assumed depth; the co-reactant by itself, from the clean face, goes on depositing its own metal", "325 °C": "growth, with solid C favoured; a dose converts or removes nearly all of the main solid within reach, so the amounts may depend on that assumed depth; the co-reactant by itself, from the clean face, goes on depositing its own metal", "350 to 375 °C": "etching, with solid C favoured; a dose converts or removes nearly all of the main solid within reach, so the amounts may depend on that assumed depth; the co-reactant by itself, from the clean face, goes on depositing its own metal", "400 °C": "the cycles deposit an excess of the co-reactant's metal, with solid C favoured; a dose converts or removes nearly all of the main solid within reach, so the amounts may depend on that assumed depth; the co-reactant by itself, from the clean face, goes on depositing its own metal", "425 to 450 °C": "the cycles deposit an excess of the co-reactant's metal, with solid C favoured; the co-reactant by itself, from the clean face, goes on depositing its own metal", "475 to 525 °C": "etching, with solid C favoured; a dose converts or removes nearly all of the main solid within reach, so the amounts may depend on that assumed depth; the co-reactant by itself, from the clean face, goes on depositing its own metal", "550 to 650 °C": "the cycles deposit an excess of the co-reactant's metal, with solid C favoured; a dose converts or removes nearly all of the main solid within reach, so the amounts may depend on that assumed depth; the co-reactant by itself, from the clean face, goes on depositing its own metal"}, "rev-vdW-DF2, if a metal atom can join or leave the film with one halogen, as at a kink": {"50 to 250 °C": "no growth of Al3Ti, with solid TiC favoured", "275 to 300 °C": "no growth of Al3Ti, with solid TiC favoured; a dose converts or removes nearly all of the main solid within reach, so the amounts may depend on that assumed depth", "325 to 350 °C": "etching, with solid TiC favoured; a dose converts or removes nearly all of the main solid within reach, so the amounts may depend on that assumed depth; the co-reactant by itself, from the clean face, goes on depositing its own metal", "375 to 425 °C": "etching, with solid C favoured; a dose converts or removes nearly all of the main solid within reach, so the amounts may depend on that assumed depth; the co-reactant by itself, from the clean face, goes on depositing its own metal", "450 to 650 °C": "the cycles deposit an excess of the co-reactant's metal, with solid C favoured; a dose converts or removes nearly all of the main solid within reach, so the amounts may depend on that assumed depth; the co-reactant by itself, from the clean face, goes on depositing its own metal"}}, "one_simulated_cycle": {"about": "Cycle 15 of rev-vdW-DF2's simulation at 400 °C, on each nm². Only the largest amounts are given.", "doses": [{"dose": "TiBr4", "gases_given_off_less_taken_up": {"TiBr3(g)": 72, "TiBr4(g)": -70, "AlBr3(g)": 19, "AlBr(g)": 1.9, "Al(C2H5)Br2(g)": 1.3, "Al(C2H5)2Br(g)": 0.82}, "left_after_its_purge": {"C*": 11, "C2*": 0.33}, "change_in_solids": {"Al3Ti(s)": -3.4, "Al(s)": -1.4, "TiAl(s)": 0.24, "Ti3Al(s)": 0.19}}, {"dose": "Al(C2H5)3", "gases_given_off_less_taken_up": {"H2(g)": 58, "C2H2(g)": 36, "Al(C2H5)3(g)": -15, "C2H4(g)": 6.5, "C2H6(g)": 0.029}, "left_after_its_purge": {"C*": 11, "Al*": 8.8, "Al(C2H5)*": 3.0, "C2*": 0.33}, "change_in_solids": {"Al(s)": 1.4, "Al3Ti(s)": 0.85, "TiAl(s)": -0.24, "Ti3Al(s)": -0.19}}]}, "simulated_window_up_to_400_°C": {"rev-vdW-DF2": "none", "r²SCAN+rVV10": "none", "optB88-vdW": "none", "RPBE": "none", "agreement": "No functional has one.", "rev-vdW-DF2, if every adsorbate crowds every other": "none", "rev-vdW-DF2, if a metal atom can join or leave the film with one halogen, as at a kink": "none"}}